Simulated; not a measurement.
{"step": "CH2CCHCH* + O* → CHCHCCH* + OH*", "face": "Rh(111)", "about": "Part of a network of reactions for the thermal atomic layer deposition of Rh on itself. The slab was cut from the crystal at rev-vdW-DF2's lattice (a = 3.811 Å), and is 6.6 Å thick, with its lowest 50% of atoms held. In rev-vdW-DF2's tests of this slab with Cl, CO and an adatom, a finer k-mesh than the energies' moved an energy of adsorption by up to 0.01 eV (0.6%), a wider cell (where the site was the same) by 0.04 eV (2.1%), and more held layers by 0.06 eV (3.0%), where the percentages are of those energies' mean size. The clean slab has no moment in rev-vdW-DF2, but r²SCAN+rVV10 has a magnetic state that is 3 meV an atom lower, which isn't used.", "method": "Plane-wave PAW DFT in our DFT code. rev-vdW-DF2 made the structures and vibrations, from starts that learned potentials proposed, and r²SCAN+rVV10, optB88-vdW and RPBE are single points on those structures. optB88-vdW is close kin to rev-vdW-DF2, so their agreement shows little, and RPBE has no dispersion, so it binds large fragments too weakly. A star marks what is adsorbed. Each fragment is alone in its cell on a clean face, where a film that grows is crowded and rough. Energies are electronic, with no zero-point energy unless they say so. The slab is Rh64, with its lowest 32 atoms held, in a cell of 1.01 nm² by 22.5 Å, with a dipole correction. Its k-mesh is 2×2 shifted for structures and 3×3 shifted for energies, which are extrapolated from a Gaussian smearing of 0.2 eV. Each energy had a search for lower electronic states. rev-vdW-DF2's also tested for a magnet, and the other methods have spin only where it found one. Wavenumbers are with the slab held still, so by the reduced mass the stretch of a bond to one of its atoms is too low, by up to about half where that atom is much the lighter. Reactants and products are each at their lowest found, and apart, from runs that aren't among those timed here. Atoms count as bonded within 1.22 times the sum of their covalent radii plus 0.1 Å, and hollows of different stacking aren't told apart.", "search": "The learned potential PET-MAD began 18 scans and 40 guesses with the bonds half made, and refined the lowest, which it also tried at 24 other places. Another learned potential climbed from 32 copies of the lowest tops. DFT tried 3 of the lowest paths, and a lower one may exist. Moves between sites and conformers are taken to be faster than the step. One calculator jumped between all these structures, which is the likely cause of any warning on its trajectory's energy.", "known_errors": ["Against 15 barriers of small molecules on Ru, Rh, Ir and NiAl, derived from measurements (three are those of functionals that match molecular beams, one of them RPBE), the mean absolute error was 0.41 eV (46% of the mean size) in rev-vdW-DF2, 0.50 (55%) in r²SCAN+rVV10, 0.35 (39%) in optB88-vdW and 0.16 (18%) in RPBE. On average rev-vdW-DF2 put the 7 from the gas 0.56 eV (77%) too low, the 5 splittings on the surface 0.29 eV (31%) too low and the 3 recombinations 0.28 eV (22%) too high. In rev-vdW-DF2, 29 differences between them of over 0.2 eV (0.87 on average) were 58% off, and 86% had the right sign. So rev-vdW-DF2 missed our pass mark (0.2 eV and 25%, with differences under 50% off and 85% right in sign). RPBE met it. Trends between faces are barely tested. No measured case had a halogen, a precursor or a large ligand, or was on Mo or a silicide.", "A random 162 steps were searched again on PET-MAD alone, about three times as hard and from another seed. In rev-vdW-DF2 its top was over 0.1 eV lower (about 14% of a typical barrier) in 24, and that much higher in 11. Only 10 of the lower ones were converged saddles that lead to the products, and those were at most 0.5 eV lower.", "As a test of the program alone, VASP made r²SCAN+rVV10 single points on the same structures for 1099 steps of smaller fragments without spin. Its barriers differed from our DFT code's by a mean 0.004 eV (0.6% of their mean size), and by at most 0.03."], "outcome": "The top is a saddle that was converged on DFT's forces, with a negative curvature along its mode. DFT relaxations from its two sides gave the structures before and after it. Those could stop at 0.05 eV/Å, so either may be a shelf and no true minimum.", "top_above_the_reactants_eV": {"rev-vdW-DF2": 1.44, "r²SCAN+rVV10": 1.53, "optB88-vdW": 1.52, "RPBE": 1.52, "range": "0.09 eV, 6% of their mean size (0.09 eV without RPBE)"}, "reaction_energy_eV": {"rev-vdW-DF2": 0.23, "r²SCAN+rVV10": 0.2, "optB88-vdW": 0.27, "RPBE": 0.3, "range": "0.10 eV, 40% of their mean size (0.07 eV without RPBE)", "signs": "agree"}, "rates": {"about": "By transition-state theory, at kT/h over the highest in free energy of the top and the two sides, with no tunnelling, diffusion or count of equivalent paths. Where two fragments meet, a constant is per site, and is to be multiplied by both coverages. The adsorbate's atoms vibrate harmonically on a rigid slab, with imaginary modes and those under 50 cm⁻¹ raised to that, which understates the entropy of what is loosely bound.", "°C": [200, 300, 400], "forward": {"rev-vdW-DF2_zero_point_change_to_the_top_eV": -0.16, "rev-vdW-DF2_prefactor_over_the_top_at_300_°C_per_s": "8.4e+12", "log10_rate_constant_per_s": {"rev-vdW-DF2": [-0.8, 1.7, 3.4], "r²SCAN+rVV10": [-1.8, 0.9, 2.7], "optB88-vdW": [-1.6, 1.0, 2.8], "RPBE": [-1.6, 1.0, 2.8], "range": [1.0, 0.8, 0.7], "range_without_RPBE": [1.0, 0.8, 0.7]}}, "backward": {"rev-vdW-DF2_zero_point_change_to_the_top_eV": -0.13, "rev-vdW-DF2_prefactor_over_the_top_at_300_°C_per_s": "5.0e+12", "log10_rate_constant_per_s": {"rev-vdW-DF2": [1.2, 3.2, 4.6], "r²SCAN+rVV10": [-0.1, 2.2, 3.8], "optB88-vdW": [0.8, 2.9, 4.3], "RPBE": [1.1, 3.2, 4.6], "range": [1.3, 1.0, 0.8], "range_without_RPBE": [1.3, 1.0, 0.8]}}}, "in_rev-vdW-DF2": {"apart": {"CH2CCHCH*": "C to 3 Rh (×2); C to 1 Rh (×2)", "O*": "O to 3 Rh", "CHCHCCH*": "C to 2 Rh (×3); C to 1 Rh", "OH*": "O to 3 Rh"}, "along_the_path": {"before": {"eV_against_the_top_on_the_structures_mesh": -1.31, "parting_C6–H7_Å": 1.1, "forming_H7–O9_Å": 3.02, "bonded": "C to 3 Rh (×2); C to 1 Rh (×2); O to 3 Rh"}, "top": {"eV_against_the_top_on_the_structures_mesh": 0.0, "parting_C6–H7_Å": 1.45, "forming_H7–O9_Å": 1.31, "bonded": "C to 2 Rh (×3); C to 1 Rh; H to 1 Rh; O to 3 Rh"}, "after": {"eV_against_the_top_on_the_structures_mesh": -1.08, "parting_C6–H7_Å": 2.85, "forming_H7–O9_Å": 0.98, "bonded": "C to 2 Rh (×3); C to 1 Rh; O to 2 Rh"}}, "at_the_top": {"bonds_to_the_slab_Å": {"C1–Rh(s)": [2.03, 2.13], "C3–Rh(s)": [2.23], "C5–Rh(s)": [1.97, 2.25], "C6–Rh(s)": [2.2, 2.23], "H7–Rh(s)": [1.92], "O9–Rh(s)": [2.03, 2.15, 2.17]}, "own_bonds_Å": {"C1–H2": 1.1, "C1–C3": 1.43, "C3–H4": 1.1, "C3–C5": 1.45, "C5–C6": 1.41, "C6–H8": 1.1}, "bader_charge_e": -1.05, "bader_charges_e": {"C1": -0.21, "H2": 0.05, "C3": -0.05, "H4": 0.06, "C5": -0.18, "C6": -0.31, "H7": 0.38, "H8": 0.07, "O9": -0.85}, "work_function_eV": {"clean": 5.43, "with_it": 4.87}, "d_band_centre_of_the_bonded_atoms_when_clean_eV": -1.77, "largest_move_of_a_slab_atom_Å": 0.16, "wavenumbers_cm-1": "1660i 169 226 247 270 286 344 398 421 450 461 555 568 710 768 869 913 995 1057 1104 1178 1239 1308 1393 2970 2990 2999", "structure_Å": "C1 0.00 0.00 1.71; H2 0.83 -0.31 2.36; C3 -1.31 -0.39 2.15; H4 -1.41 -1.07 3.01; C5 -2.50 0.19 1.57; C6 -3.89 0.20 1.82; H7 -4.36 1.57 1.86; H8 -4.39 -0.32 2.65; O9 -4.74 2.76 1.46; Rh(s) -0.77 -1.22 0.15; Rh(s) 0.52 1.16 0.14; Rh(s) -3.52 -1.19 0.10; Rh(s) -2.14 1.23 -0.06; Rh(s) -4.89 1.09 0.07; Rh(s) -6.21 3.48 0.07; Rh(s) -3.48 3.53 0.06"}}, "run_times": ["a search for a fragment's poses with the learned potential PET-MAD (72 atoms): 357 s on 16 vCPUs (Intel Xeon).", "a search for a step's saddles with the learned potential PET-MAD (73 atoms): 1,518 s on 16 vCPUs (AMD EPYC).", "rev-vdW-DF2 search for a saddle and its ends in our DFT code, with the learned potential PET-MAD choosing the steps (73 atoms): 1,726 s on 16 vCPUs (Intel Xeon).", "rev-vdW-DF2 relaxation of a slab in our DFT code (64 atoms): 27 s on 16 vCPUs (AMD EPYC).", "rev-vdW-DF2 single point on a slab in our DFT code, with a search for lower electronic states, 3 runs (64 to 73 atoms): 21 to 747 s each on 16 vCPUs (AMD EPYC, Intel Xeon).", "r²SCAN+rVV10 single point on a slab in our DFT code, with a search for lower electronic states, 2 runs (64 to 73 atoms): 103 to 130 s each on 16 vCPUs (AMD EPYC).", "optB88-vdW single point on a slab in our DFT code, with a search for lower electronic states, 2 runs (64 to 73 atoms): 43 to 89 s each on 16 vCPUs (AMD EPYC).", "RPBE single point on a slab in our DFT code, with a search for lower electronic states, 2 runs (64 to 73 atoms): 26 to 49 s each on 16 vCPUs (AMD EPYC).", "searches for saddles and their ends with a learned potential, and not DFT (73 atoms): 19 s on one shared H100.", "rev-vdW-DF2 force constants of an adsorbate by finite differences in our DFT code, 2 runs (73 atoms): 283 to 517 s each on 16 vCPUs (AMD EPYC)."]}